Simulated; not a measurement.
{"formula": "PbAl12O19", "space_group": "P6_3/mmc", "property": "band gap", "method": {"name": "HSE06, without phonons or spin–orbit coupling, but for the values that name the coupling", "program": "dft", "known_error": "In our tests on 56 compounds of Tl, Pb or Bi, HSE06 without spin–orbit coupling missed the measured gap by 0.5 eV on average, and was usually too wide."}, "notes": ["The change that spin–orbit coupling makes to the gap is from HSE06 made self-consistent with it.", "HSE06's band edges weren't searched for again with the coupling, so its gap with that may really be narrower.", "In our tests on 16 gaps under 4 eV, HSE06 with the coupling was 0.2 eV narrower than measured on average, and it can be 1 eV narrower in an ionic crystal."], "caution": "The crystal's structure or ground state is in some doubt; see the notes after the results.", "structure": {"cell": {"a": 5.579, "c": 21.957}, "sites": [["Pb", "2c", "1/3", "2/3", 0.25], ["Al", "2a", 0, 0, 0], ["Al", "2b", 0, 0, 0.25], ["Al", "4f", "1/3", "2/3", 0.5285], ["Al", "4f", "1/3", "2/3", 0.6904], ["Al", "12k", 0.168, 0.336, 0.1085], ["O", "4e", 0, 0, 0.1494], ["O", "4f", "1/3", "2/3", 0.0541], ["O", "6h", 0.8179, 0.6358, 0.25], ["O", "12k", 0.1547, 0.3094, 0.5519], ["O", "12k", 0.4986, 0.9972, 0.1474]], "relaxed_in": "r²SCAN", "starting_structure": "a calculated one from the Materials Cloud three-dimensional crystals database, as copied in the data set Massive Atomic Diversity"}, "values": {"band_gap_eV": 5.78, "gap_type": "indirect", "valence_top_at": "K", "conduction_bottom_at": "M", "least_direct_gap_eV": 5.89, "least_direct_gap_at": "M", "band_gap_with_spin_orbit_eV": 5.17, "least_direct_gap_with_spin_orbit_eV": 5.28}, "ground_state": {"method": "r²SCAN", "program": "dft", "energy_above_hull_meV_per_atom": 6, "band_gap_eV": 5.11, "band_gap_with_spin_orbit_eV": 4.46, "magnetic_order": "none"}, "notes_on_the_results": {"notes": ["The remaining notes are on the crystal's structure and ground state.", "The ground state's band edges weren't searched for again with spin–orbit coupling, so its gap with that may be too wide."]}, "run_times": {"this_property": ["HSE06 single point with band energies, 2 runs (64 atoms): 24 s (9 k-points, bands at 1 k-point) and 52 s (16 k-points, bands at 4 k-points) on 16 vCPUs (AMD EPYC).", "HSE06+SOC single point with band energies (64 atoms, 9 k-points, bands at 1 k-point): 1.8 min on 32 vCPUs (AMD EPYC).", "Together these used 79 vCPU-minutes."]}}